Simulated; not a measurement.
{"material": "amorphous SiO₂/largely crystalline HfO₂ with an oxide layer of 75% Gd and 25% Be", "family": "dipole layers between amorphous silica and largely crystalline hafnia", "design": {"dopant": "Be", "codopant": "Gd", "share": 75}, "added_cations_1e14_per_cm2": {"Be": 1.81, "Gd": 5.44}, "method": "Learned potentials made this structure. NEP89 quenched the two films, and PET-MAD relaxed them, and then, with every mass set to 25 u, melted the middle of the stack at 5000 K, held it at 3200 K for 4.5 ps, cooled it to 1400 K in 9 ps and then to 100 K, and relaxed it. r²SCAN in VASP at 420 eV (PAW, Γ point, dipole correction) then relaxed it for up to 12 steps, towards 0.12 eV/Å. Atoms tagged 0 stayed where the potentials put them, and those tagged 2 moved as one body. A threshold shift is the vacuum step of a blank, which is the same stack with a layer of HfO₂, less this stack's. The learned potential is poor for open 4f shells, so it melted Y in place of Gd, and only the DFT relaxation tells the two apart. There Gd is trivalent, with its 4f electrons held in the core, so their levels are left out of the gap. Our DFT code has no PAW file of Eu, Gd or Yb with 4f in the core, so VASP calculated these cells. The undoped ones are our DFT code's.", "check_against_measurements": "This method missed its check: for six elements, differences between mean shifts were 0.32 V off, where 0.25 was allowed and predicting no change gives 0.44. That supports a large change's direction, and not its size. The other quantities are unchecked. No measured shift was compared for Be. Measured with Gd alone, in other stacks: about −0.35 V from a cap of unknown dose, though +0.11 V without the gate's silicon overlayer (Caraveo-Frescas et al., Applied Physics Letters, 2012).", "limits": "There is no silicon channel, gate metal or fixed charge, and the layer was put at the interface by hand. The potentials have no explicit long-range electrostatics. PET-MAD's energies favour large dipoles more than r²SCAN's do, so it probably exaggerates differences between layers. The slab's free faces can set its gap. The melt's height is fixed by an assumed volume for each oxide, which the added thickness mostly repeats.", "note": "This is one small glass. Its step scatters from glass to glass by 0.6 to 1.2 V, depending on the layer, so only the mean of many is a prediction. A state's shares are of its weight inside VASP's PAW spheres, and another division would give other shares.", "zero_of_the_shifts": "The blank only adds HfO₂ to HfO₂, which should shift nothing, yet its vacuum step lies 0.26 ± 0.05 V from that of the stack with no layer, for an unknown cause. So the zero of these shifts is unsure by about that much, and those from the blank were mostly more negative than the measured ones.", "threshold_shift_of_all_cells_V": {"mean": -0.339, "standard_error": 0.062, "cells": 125, "mean_from_the_stack_with_no_layer": -0.072}, "r2SCAN": {"vacuum_step_hafnia_less_silica_eV": -2.179, "slab_gap_eV": 3.464, "highest_filled_state_shares": {"O": 0.99, "Si": 0.01, "Hf": 0.0, "Gd": 0.01, "Be": 0.0}, "lowest_empty_state_shares": {"O": 0.17, "Si": 0.0, "Hf": 0.82, "Gd": 0.01, "Be": 0.0}, "threshold_shift_V": 0.504, "largest_force_left_eV_per_angstrom": 0.097, "dopants": {"Be": {"effective_coordination_number": 3.39, "oxygen_bond_angstrom": 1.6, "share_of_its_oxygens_on_Si": 0.5, "share_of_its_oxygens_on_Hf": 0.5}, "Gd": {"effective_coordination_number": 5.4, "oxygen_bond_angstrom": 2.285, "share_of_its_oxygens_on_Si": 0.41, "share_of_its_oxygens_on_Hf": 0.63}}, "Si_O_Si_bridges": 42, "oxygens_on_one_Si": 12, "O_O_bonds": 0}, "structure_from_the_learned_potentials": {"cell_angstrom": [10.5, 10.5, 29.0], "elements": "O O O Si O O O Si Si Si O O O O Si O O O O O O O O O O Si Si O O O Si Si O Si O O Si O O O Si Si Si O Si O O Si O O O O O O O O Si O Si O O Si Si O Si O Si Si O Si O O O Hf O O Hf O O Hf O O O Hf O O Hf Hf Hf O O Hf Hf O O O Hf Hf O O O O O O O Hf O Hf Hf Hf O O O O O O O Hf O O Hf O O Hf O Hf O O O Hf Hf O Hf O O O O O O O O Hf Hf O O Gd O Gd Gd O O Gd O O O O Gd Be O O Be O Gd", "tags": "1001110110101101100000101001101011100010000010100111001000101100001101112212211111121222211122112122221221111212122211112211211111112121122221211111111111111111111", "positions_angstrom": [[8.203, 9.608, 12.393], [8.244, 7.063, 5.264], [1.873, 1.411, 7.083], [4.37, 4.827, 11.847], [1.186, 6.358, 13.182], [2.144, 6.319, 10.362], [1.326, 9.439, 7.352], [6.964, 5.881, 10.955], [9.663, 2.616, 9.688], [7.905, 9.722, 8.559], [8.605, 5.168, 15.28], [9.821, 8.393, 6.542], [7.371, 7.347, 11.581], [1.684, 2.213, 12.984], [4.308, 3.884, 6.472], [0.861, 0.075, 11.692], [5.875, 3.106, 10.148], [9.495, 9.501, 8.888], [7.973, 9.884, 5.348], [5.726, 4.216, 5.748], [7.394, 2.097, 5.616], [3.8, 10.243, 7.577], [7.239, 8.512, 14.596], [7.485, 3.846, 7.665], [7.399, 5.89, 9.416], [7.238, 3.66, 6.052], [0.405, 1.994, 6.832], [0.426, 2.509, 10.707], [7.576, 4.851, 12.044], [1.698, 5.361, 7.819], [4.773, 10.359, 12.685], [2.68, 9.256, 8.2], [3.582, 3.965, 10.717], [2.237, 9.853, 11.291], [8.431, 1.853, 10.336], [7.784, 0.582, 7.678], [1.443, 4.853, 6.288], [3.001, 4.612, 5.778], [3.379, 5.935, 12.609], [8.394, 4.509, 5.274], [8.338, 4.94, 8.523], [3.43, 1.327, 7.472], [1.965, 6.646, 8.758], [0.536, 7.417, 8.815], [7.074, 8.952, 11.434], [4.382, 4.26, 8.076], [9.35, 4.215, 9.538], [0.031, 8.687, 7.944], [7.431, 8.528, 7.52], [2.342, 9.65, 9.713], [3.504, 0.223, 11.767], [5.564, 9.132, 11.973], [0.649, 3.451, 6.195], [0.347, 5.81, 5.485], [7.1, 9.574, 9.942], [4.195, 2.248, 6.385], [9.213, 5.822, 5.8], [9.158, 5.789, 7.427], [9.387, 1.153, 14.451], [9.852, 1.128, 5.952], [4.412, 10.151, 16.796], [0.537, 1.638, 12.049], [8.248, 0.815, 6.124], [3.086, 7.684, 8.139], [8.273, 8.459, 6.105], [10.147, 2.132, 8.227], [2.131, 6.792, 11.908], [4.448, 3.311, 9.452], [3.798, 1.894, 8.944], [8.599, 8.954, 13.864], [2.285, 8.388, 12.004], [5.353, 5.842, 11.049], [9.218, 1.062, 21.461], [5.295, 9.898, 22.162], [4.838, 2.549, 19.538], [4.021, 2.756, 23.359], [5.494, 6.219, 21.849], [0.979, 9.549, 19.57], [9.566, 7.874, 21.071], [3.985, 4.283, 19.204], [4.0, 2.155, 15.266], [9.646, 8.205, 17.575], [4.228, 9.914, 14.161], [2.914, 7.781, 23.105], [8.602, 9.772, 19.914], [1.126, 4.432, 21.666], [5.388, 2.685, 21.819], [7.848, 1.019, 22.997], [0.456, 6.428, 21.649], [3.006, 7.22, 15.128], [2.127, 4.226, 18.483], [8.082, 1.059, 19.157], [2.674, 4.434, 22.968], [3.475, 9.736, 23.554], [8.926, 4.006, 21.152], [9.244, 6.052, 19.098], [0.056, 2.63, 21.926], [0.468, 9.744, 17.593], [6.093, 8.167, 22.65], [6.943, 6.006, 23.346], [3.88, 4.339, 21.323], [6.408, 4.404, 21.442], [6.256, 3.026, 15.906], [8.808, 9.54, 22.959], [1.22, 8.376, 22.196], [8.389, 7.933, 19.211], [7.994, 3.009, 18.788], [4.367, 0.718, 18.531], [7.711, 4.793, 19.6], [8.069, 7.64, 22.52], [10.261, 4.202, 17.272], [9.217, 2.688, 23.478], [3.873, 6.892, 18.327], [1.543, 2.764, 23.531], [1.644, 6.19, 23.41], [1.198, 0.773, 21.99], [4.237, 9.676, 19.674], [5.727, 6.339, 17.441], [6.464, 0.732, 18.14], [5.677, 5.441, 19.41], [10.305, 9.869, 21.397], [3.948, 7.809, 21.447], [9.583, 10.038, 14.585], [4.756, 4.059, 15.212], [6.232, 0.076, 23.736], [3.073, 9.167, 15.682], [7.265, 6.888, 20.773], [2.652, 4.621, 15.026], [6.809, 7.874, 18.061], [2.768, 8.204, 19.473], [0.857, 2.675, 18.241], [9.725, 0.942, 17.918], [7.98, 4.332, 22.844], [2.098, 8.44, 17.495], [6.511, 0.957, 21.432], [1.648, 6.695, 20.035], [7.465, 5.221, 17.548], [6.742, 2.771, 23.327], [9.373, 6.065, 22.856], [3.898, 0.959, 21.483], [4.099, 6.047, 23.368], [9.443, 5.99, 16.929], [2.773, 1.155, 23.13], [1.49, 10.326, 15.836], [7.881, 1.479, 14.882], [5.775, 0.863, 15.338], [4.353, 4.644, 17.194], [1.931, 2.359, 14.986], [7.359, 6.319, 13.964], [0.443, 6.56, 15.744], [9.385, 7.533, 13.725], [2.311, 5.991, 16.903], [5.734, 5.958, 15.417], [5.798, 1.076, 12.965], [9.608, 1.657, 12.904], [0.327, 2.414, 19.978], [8.313, 3.192, 16.381], [2.58, 5.983, 14.149], [10.267, 2.092, 15.448], [2.408, 1.394, 18.016], [0.137, 6.82, 14.236], [5.079, 4.09, 13.106], [7.076, 2.573, 11.788]]}, "structure_after_r2SCAN": {"cell_angstrom": [10.5, 10.5, 29.0], "elements": "O O O Si O O O Si Si Si O O O O Si O O O O O O O O O O Si Si O O O Si Si O Si O O Si O O O Si Si Si O Si O O Si O O O O O O O O Si O Si O O Si Si O Si O Si Si O Si O O O Hf O O Hf O O Hf O O O Hf O O Hf Hf Hf O O Hf Hf O O O Hf Hf O O O O O O O Hf O Hf Hf Hf O O O O O O O Hf O O Hf O O Hf O Hf O O O Hf Hf O Hf O O O O O O O O Hf Hf O O Gd O Gd Gd O O Gd O O O O Gd Be O O Be O Gd", "tags": "1001110110101101100000101001101011100010000010100111001000101100001101112212211111121222211122112122221221111212122211112211211111112121122221211111111111111111111", "positions_angstrom": [[8.259, 9.713, 12.353], [8.244, 7.063, 5.264], [1.873, 1.411, 7.083], [4.421, 4.887, 11.818], [1.23, 6.432, 13.152], [2.157, 6.33, 10.355], [1.326, 9.439, 7.352], [7.006, 5.961, 10.922], [9.711, 2.63, 9.684], [7.905, 9.722, 8.559], [8.701, 5.308, 15.207], [9.821, 8.393, 6.542], [7.446, 7.427, 11.526], [1.875, 2.331, 12.878], [4.308, 3.884, 6.472], [0.967, 0.143, 11.717], [5.9, 3.118, 10.145], [9.495, 9.501, 8.888], [7.973, 9.884, 5.348], [5.726, 4.216, 5.748], [7.394, 2.097, 5.616], [3.8, 10.243, 7.577], [7.295, 8.673, 14.573], [7.485, 3.846, 7.665], [7.414, 5.93, 9.382], [7.238, 3.66, 6.052], [0.405, 1.994, 6.832], [0.535, 2.56, 10.629], [7.622, 4.943, 12.018], [1.698, 5.361, 7.819], [4.818, 10.404, 12.656], [2.68, 9.256, 8.2], [3.627, 4.012, 10.704], [2.308, 9.889, 11.266], [8.516, 1.839, 10.368], [7.784, 0.582, 7.678], [1.443, 4.853, 6.288], [3.001, 4.612, 5.778], [3.429, 5.992, 12.58], [8.394, 4.509, 5.274], [8.338, 4.94, 8.523], [3.43, 1.327, 7.472], [1.965, 6.646, 8.758], [0.536, 7.417, 8.815], [7.12, 9.024, 11.422], [4.382, 4.26, 8.076], [9.336, 4.218, 9.553], [0.031, 8.687, 7.944], [7.431, 8.528, 7.52], [2.324, 9.672, 9.697], [3.598, 0.256, 11.676], [5.625, 9.151, 12.014], [0.649, 3.451, 6.195], [0.347, 5.81, 5.485], [7.083, 9.627, 9.932], [4.195, 2.248, 6.385], [9.213, 5.822, 5.8], [9.158, 5.789, 7.427], [9.475, 1.31, 14.37], [9.852, 1.128, 5.952], [4.465, 10.252, 16.758], [0.7, 1.732, 11.986], [8.248, 0.815, 6.124], [3.086, 7.684, 8.139], [8.273, 8.459, 6.105], [10.147, 2.132, 8.227], [2.178, 6.839, 11.881], [4.468, 3.309, 9.447], [3.798, 1.894, 8.944], [8.657, 9.096, 13.835], [2.369, 8.431, 11.978], [5.397, 5.918, 11.034], [9.306, 1.188, 21.3], [5.382, 10.025, 22.001], [5.053, 2.664, 19.458], [4.108, 2.882, 23.198], [5.581, 6.346, 21.688], [1.038, 9.714, 19.432], [9.655, 8.009, 20.927], [4.115, 4.335, 19.085], [4.109, 2.271, 15.221], [9.677, 8.32, 17.458], [4.232, 10.006, 14.122], [3.002, 7.908, 22.944], [8.673, 9.897, 19.778], [1.214, 4.558, 21.505], [5.475, 2.812, 21.658], [7.936, 1.146, 22.836], [0.544, 6.555, 21.488], [3.066, 7.345, 15.065], [2.232, 4.373, 18.487], [8.199, 1.198, 19.038], [2.762, 4.561, 22.807], [3.562, 9.863, 23.393], [9.02, 4.139, 21.009], [9.317, 6.182, 18.995], [0.143, 2.756, 21.765], [0.482, 9.844, 17.463], [6.181, 8.294, 22.49], [7.03, 6.133, 23.185], [3.968, 4.466, 21.162], [6.496, 4.531, 21.281], [6.333, 3.152, 15.858], [8.896, 9.667, 22.798], [1.307, 8.503, 22.035], [8.456, 8.062, 19.094], [8.102, 3.147, 18.697], [4.523, 0.846, 18.445], [7.777, 4.93, 19.48], [8.157, 7.767, 22.359], [10.447, 4.392, 17.18], [9.304, 2.815, 23.318], [3.986, 7.158, 18.153], [1.631, 2.891, 23.37], [1.732, 6.317, 23.249], [1.286, 0.9, 21.83], [4.365, 9.805, 19.587], [5.782, 6.496, 17.357], [6.595, 0.877, 17.982], [5.714, 5.597, 19.305], [10.393, 9.996, 21.236], [4.035, 7.936, 21.286], [9.613, 10.196, 14.575], [4.84, 4.174, 15.167], [6.319, 0.202, 23.576], [3.129, 9.273, 15.652], [7.355, 6.998, 20.631], [2.744, 4.738, 14.987], [6.872, 8.006, 17.978], [2.86, 8.378, 19.349], [1.02, 2.844, 18.133], [9.8, 1.054, 17.802], [8.068, 4.459, 22.683], [2.102, 8.556, 17.408], [6.599, 1.084, 21.271], [1.747, 6.864, 19.886], [7.539, 5.367, 17.467], [6.829, 2.898, 23.166], [9.46, 6.192, 22.695], [3.985, 1.086, 21.322], [4.187, 6.174, 23.207], [9.526, 6.134, 16.844], [2.861, 1.282, 22.969], [1.571, 10.476, 15.803], [7.954, 1.717, 14.662], [5.882, 0.954, 15.284], [4.435, 4.783, 17.129], [2.024, 2.498, 14.912], [7.402, 6.437, 13.891], [0.501, 6.734, 15.678], [9.455, 7.686, 13.69], [2.342, 6.112, 16.887], [5.791, 6.077, 15.355], [5.841, 1.118, 12.925], [9.792, 1.781, 12.848], [0.413, 2.515, 19.827], [8.407, 3.329, 16.31], [2.661, 6.096, 14.125], [10.339, 2.215, 15.407], [2.657, 1.675, 17.961], [0.198, 6.957, 14.177], [5.147, 4.173, 13.083], [7.16, 2.631, 11.806]]}, "run_times": ["melt and quench of 2 cells with the learned potential PET-MAD, 64 runs (163 atoms): 2,070 to 7,181 s each on 4 vCPUs (AMD EPYC, Intel Xeon).", "r²SCAN relaxation in VASP, 127 runs (163 atoms): 736 to 7,932 s each on 16 vCPUs (AMD EPYC, Intel Xeon).", "HSE06 single point in VASP, 4 runs (163 atoms): 1,262 to 3,246 s each on 16 vCPUs (AMD EPYC)."]}